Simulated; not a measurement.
{"formula": "Al8C3N4", "space_group": "R-3m", "property": "phonon spectrum", "method": {"name": "harmonic phonons by finite displacements in r²SCAN", "program": "The DFT code for the forces and phonopy 4.13 for the interpolation, with our own scripts for the force constants and sums", "known_error": "In our tests on crystals that r²SCAN makes metals without moments, the entropy at 298 K was typically 2% from the measured one and at worst 13% too low (13 crystals), the highest optical frequency at Γ, without any longitudinal shift, typically 4% and at worst 14% (14), and the zone's boundary wasn't tested."}, "notes": ["The force constants are from frozen waves at 8 distinct wavevectors, on a superlattice that is at least 12 Å across. The softest waves were calculated again with more k-points.", "The electrons are smeared by 0.15 eV, which weakens any anomaly that comes from the Fermi surface.", "The sums over the modes are given whether or not the crystal survives to each temperature, and leave out anharmonicity, thermal expansion and the electrons' part.", "The k-points can move a metal's low modes far: in our tests a denser mesh raised one by half in one metal, and made a large imaginary one real in another.", "An instability that the Fermi surface causes between the calculated wavevectors could be missed, as could a weak one to a uniform strain.", "The Debye temperature is that of a Debye spectrum with the same mean frequency, and can lie far from the usual one, which rests on the sound waves.", "The dispersion's lines are in the reciprocal axes of the conventional cell, and run from Γ up to the wave that doubles the primitive cell. A point with * is interpolated, which is least sure for the lowest branches, and can make a real mode imaginary.", "Wavevectors q are in the reciprocal axes of the conventional cell."], "values": {"has_imaginary_modes": false, "highest_frequency_cm-1": 899, "optical_frequencies_at_gamma_cm-1": [96, 96, 110, 110, 171, 171, 181, 196, 196, 197, 216, 216, 286, 286, 314, 314, 323, 355, 440, 483, 512, 512, 512, 512, 523, 523, 524, 524, 553, 553, 565, 628, 691, 763, 803, 815, 817, 817, 827, 827, 847, 864], "frequencies_at_zone_boundary_cm-1": {"q = (0, 0, 3/2)": [51, 51, 54, 54, 99, 102, 144, 144, 149, 149, 209, 209, 210, 210, 255, 284, 286, 286, 314, 314, 385, 408, 506, 512, 512, 512, 512, 523, 523, 524, 524, 553, 553, 560, 631, 690, 757, 802, 815, 817, 817, 827, 827, 855, 858], "q = (0, 1/2, 1)": [187, 230, 245, 249, 253, 270, 282, 287, 292, 295, 298, 314, 316, 350, 367, 374, 394, 407, 460, 467, 492, 498, 506, 507, 525, 528, 529, 535, 578, 594, 594, 604, 631, 636, 687, 709, 716, 746, 749, 755, 759, 848, 853, 866, 869], "q = (1/2, 0, 1/2)": [187, 230, 241, 253, 262, 263, 273, 276, 300, 304, 308, 319, 322, 323, 367, 392, 395, 399, 460, 466, 493, 497, 506, 507, 525, 528, 531, 533, 579, 594, 598, 599, 633, 635, 687, 710, 716, 745, 749, 755, 759, 848, 853, 866, 869]}, "dispersion_cm-1": {"(ζ, 0, 0)": {"ζ = 0": [0, 0, 0, 96, 96, 110, 110, 171, 171, 181, 196, 196, 197, 216, 216, 286, 286, 314, 314, 323, 355, 440, 483, 512, 512, 512, 512, 523, 523, 524, 524, 553, 553, 565, 628, 691, 763, 803, 815, 817, 817, 827, 827, 847, 864], "ζ = 3/4": [144, 172, 179, 186, 208, 214, 224, 239, 266, 267, 272, 286, 313, 314, 318, 334, 340, 353, 371, 392, 406, 452, 468, 501, 510, 510, 524, 527, 543, 575, 588, 604, 622, 646, 660, 697, 741, 765, 787, 800, 806, 837, 843, 856, 894], "ζ = 3/2": [187, 230, 245, 249, 253, 270, 282, 287, 292, 295, 298, 314, 316, 350, 367, 374, 394, 407, 460, 467, 492, 498, 506, 507, 525, 528, 529, 535, 578, 594, 594, 604, 631, 636, 687, 709, 716, 746, 749, 755, 759, 848, 853, 866, 869]}, "(ζ, ζ, 0)": {"ζ = 0": [0, 0, 0, 96, 96, 110, 110, 171, 171, 181, 196, 196, 197, 216, 216, 286, 286, 314, 314, 323, 355, 440, 483, 512, 512, 512, 512, 523, 523, 524, 524, 553, 553, 565, 628, 691, 763, 803, 815, 817, 817, 827, 827, 847, 864], "ζ = 1/3*": [236, 237, 262, 270, 272, 303, 310, 318, 333, 347, 359, 367, 368, 375, 383, 395, 424, 443, 452, 453, 464, 472, 504, 544, 544, 569, 569, 572, 572, 583, 583, 602, 602, 676, 676, 698, 698, 739, 739, 751, 751, 825, 825, 888, 895], "ζ = 1/2": [187, 230, 245, 249, 253, 270, 282, 287, 292, 295, 298, 314, 316, 350, 367, 374, 394, 407, 460, 467, 492, 498, 506, 507, 525, 528, 529, 535, 578, 594, 594, 604, 631, 636, 687, 709, 716, 746, 749, 755, 759, 848, 853, 866, 869]}, "(0, 0, ζ)": {"ζ = 0": [0, 0, 0, 96, 96, 110, 110, 171, 171, 181, 196, 196, 197, 216, 216, 286, 286, 314, 314, 323, 355, 440, 483, 512, 512, 512, 512, 523, 523, 524, 524, 553, 553, 565, 628, 691, 763, 803, 815, 817, 817, 827, 827, 847, 864], "ζ = 3/4*": [26, 26, 51, 78, 78, 126, 126, 146, 163, 163, 201, 201, 215, 215, 229, 286, 286, 305, 314, 314, 370, 425, 496, 512, 512, 512, 512, 523, 523, 524, 524, 553, 553, 563, 629, 691, 760, 803, 815, 817, 817, 827, 827, 850, 862], "ζ = 3/2": [51, 51, 54, 54, 99, 102, 144, 144, 149, 149, 209, 209, 210, 210, 255, 284, 286, 286, 314, 314, 385, 408, 506, 512, 512, 512, 512, 523, 523, 524, 524, 553, 553, 560, 631, 690, 757, 802, 815, 817, 817, 827, 827, 855, 858]}}, "density_of_states": {"bin_width_cm-1": 50, "percent_of_modes": [0, 0, 1, 3, 8, 10, 10, 7, 5, 5, 12, 7, 6, 4, 4, 6, 6, 4]}, "mean_frequency_cm-1": 492, "mean_frequency_by_element_cm-1": {"Al": 389, "C": 668, "N": 565}, "debye_temperature_of_the_mean_frequency_K": 944, "widest_gap_cm-1": 0, "zero_point_energy_meV_per_atom": 91.5, "vibrational_free_energy_meV_per_atom": {"50 K": 92, "100 K": 91, "200 K": 87, "298 K": 78, "600 K": 20, "1000 K": -110}, "vibrational_entropy_J_per_K_mol_atoms": {"50 K": 0.2, "100 K": 1.3, "200 K": 6.1, "298 K": 11.5, "600 K": 25.0, "1000 K": 36.7}, "isochoric_heat_capacity_J_per_K_mol_atoms": {"50 K": 0.5, "100 K": 3.6, "200 K": 10.9, "298 K": 15.9, "600 K": 21.9, "1000 K": 23.8}, "isochoric_specific_heat_at_298_K_J_per_g_K": 0.776, "mean_on_site_force_constant_N_per_m": {"Al": 287, "C": 343, "N": 286}, "rms_displacement_along_one_axis_at_298_K_Å": {"Al": 0.061, "C": 0.061, "N": 0.061}, "rms_displacement_along_one_axis_at_0_K_Å": {"Al": 0.044, "C": 0.05, "N": 0.05}, "rms_displacement_by_axis_at_298_K_Å": {"Al": {"c": 0.059, "perpendicular to c": 0.061}, "C": {"c": 0.063, "perpendicular to c": 0.06}, "N": {"c": 0.058, "perpendicular to c": 0.063}}}, "structure": {"cell": {"a": 3.213, "c": 55.348}, "sites": [["Al", "6c", 0, 0, 0.0627], ["Al", "6c", 0, 0, 0.1501], ["Al", "6c", 0, 0, 0.2252], ["Al", "6c", 0, 0, 0.3158], ["C", "3a", 0, 0, 0], ["C", "6c", 0, 0, 0.1901], ["N", "6c", 0, 0, 0.0958], ["N", "6c", 0, 0, 0.2826]], "relaxed_in": "r²SCAN", "starting_structure": "a measured one from the Crystallography Open Database"}, "ground_state": {"method": "r²SCAN", "program": "dft", "energy_above_hull_meV_per_atom": 116, "magnetic_order": "none"}, "notes_on_the_results": {"notes": ["The zone's boundary is listed only where a wave doubles the cell. The softest mode there has 69% of its kinetic energy on Al, 16% on N and 15% on C, and moves the atoms mostly perpendicular to c.", "The spectrum has no gap wider than 6 cm⁻¹."]}, "run_times": {"this_property": ["r²SCAN single point, 121 runs: from 9 s (15 atoms, 800 k-points) to 2.5 min (30 atoms, 1,024 k-points) on 16 vCPUs, summing to 2.5 h.", "phonopy, phonon spectrum and thermal properties from given force constants (15 atoms): 3 s on 4 vCPUs (AMD EPYC).", "phonopy, phonon density of states from given force constants (15 atoms): 2 s on 4 vCPUs (AMD EPYC).", "phonopy, phonon dispersion from given force constants (15 atoms): 2 s on 4 vCPUs (AMD EPYC).", "Together these used 40 vCPU-hours."]}}